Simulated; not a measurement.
{"formula": "Y2Pd6Sn", "space_group": "P-3m1", "property": "optical response and colour of a metal", "method": {"name": "r²SCAN", "program": "dft", "known_error": "In our tests on 21 metals, its reflectance near 633 nm missed the measured one by 4 percentage points in the median, but by 19 to 28 in copper, TiN and AuAl₂, and in an earlier test by 38 in VN."}, "notes": ["The spectrum is that of independent particles, without local fields or spin–orbit coupling. The free electrons' damping isn't calculated, but taken as 0.1 eV. The transitions between bands are smeared by 0.1 eV, and their lifetimes, which would smooth peaks and dips, are left out.", "A reflectance is a flat surface's at normal incidence, and the colour is that of its mirror reflection in daylight. They and ε are means over polarisations. The film is free-standing and has that mean ε, and the sunlight is AM1.5G. The sphere is far smaller than the wavelength, and a value for a range is a mean over photon energy.", "The lowest plasmon is taken as the first energy at which ε₁ rises through zero with an ε₂ under 2, or under 5 if that zero is sharp. The strongest peak of energy loss can lie far higher. Over 8 eV ε₁ often grazes zero, so the plasmon can be many eV wide, and another zero could have counted. Its energy hasn't been tested against measurement."], "structure": {"cell": {"a": 5.701, "c": 5.993}, "sites": [["Y", "2d", "1/3", "2/3", 0.1817], ["Pd", "6i", 0.1756, 0.8244, 0.6795], ["Sn", "1a", 0, 0, 0]], "relaxed_in": "r²SCAN", "starting_structure": "a guess, made by putting other elements into a known structure and scaling its cell"}, "values": {"unscreened_plasma_energy_of_free_electrons_eV": 4.09, "least_unscreened_plasma_energy_over_polarisations_eV": 3.1, "polarisation_of_plasmon_and_onset": "along c", "lowest_plasmon_eV": 10.09, "interband_onset_eV": null, "reflectance_percent": {"450 nm": 51, "550 nm": 57, "633 nm": 55, "650 nm": 56}, "permittivity_at_633_nm": {"ε1": 0.8, "ε2": 21}, "interband_ε2": {"0.5 eV": 67, "0.75 eV": 42, "1 eV": 24, "1.25 eV": 19, "1.5 eV": 21, "2 eV": 21, "3 eV": 12, "5 eV": 6.0}, "colour_CIELAB": {"L*": 80, "a*": -2, "b*": 4, "C*": 5}, "sunlight_absorbed_by_an_opaque_piece_percent": 41, "daylight_through_a_10_nm_film_percent": 22, "width_of_hyperbolic_range_eV": 0.0, "absorption_of_a_small_sphere_in_water_um2_per_um3": {"400 to 700 nm": 17, "700 to 1350 nm": 5.3}, "mean_interband_ε2_from_800_to_2500_nm": 31}, "ground_state": {"method": "r²SCAN", "program": "dft", "energy_above_hull_meV_per_atom": 77, "magnetic_order": "none"}, "notes_on_the_results": {"notes": ["The free electrons' plasma energy is 4.09 eV (3.1 across c and 5.6 along c). The plasmon is given for light polarised along c, where the crystal conducts best. That polarisation's ε₁ first rises through zero at 3.40 eV, but with an ε₂ of 8.3 that is too damped to count as a plasmon. The lowest zero that is sharp, or has little loss, is the plasmon at 10.09 eV.", "For light polarised along c, the ε₂ of the transitions between bands is already over 1 at 0.3 eV, the lowest energy that is looked at, so no onset is given. A clear window, in which it stays under 1 just above the plasmon, is looked for only where the plasmon lies under 5 eV.", "At 633 nm, by axis, ε is 3.3 + 26i across c and −4.2 + 12i along c. Depending on the polarisation, it reflects 56% across c and 54% along c, a contrast of 2 points.", "The absorption of a small sphere of it in water has no strong, clear peak between 0.5 and 5 eV, but rises to 87 μm² per μm³ by 5 eV. The sphere's plasmon needs ε₁ near −3.5 and a small ε₂.", "From 1.02 eV to 2.15 eV, ε₁ is negative for one polarisation and positive for another, and that is the widest of several such stretches. But to count as hyperbolic it has to be larger in size than ε₂ in both, and no such range is 0.05 eV wide. Within that stretch it comes nearest at 1.44 eV, where ε is 9.6 + 22i across c and −11 + 18i along c."]}, "run_times": {"this_property": ["r²SCAN single point with independent-particle optics (9 atoms, 486 k-points, 163 bands, k·p interpolation between the k-points): 88 s on 4 vCPUs (AMD EPYC)."]}}